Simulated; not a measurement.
{"formula": "SrTi4O8", "space_group": "C2/m", "property": "surface energy and band edges", "of": {"face": "(1 1 0)", "terminations": ["O, with O at 0.09 Å and 2 Ti at 1.16 Å beneath it as cut", "2 O, with SrTi2 at 1.09 Å beneath it as cut"]}, "method": {"name": "r²SCAN+U (U = 1.4 eV on Ti) on a slab", "program": "dft"}, "notes": ["The cut breaks 10.8 Ti–O (1.98 to 2.06 Å) and 5.4 Sr–O (2.56 to 2.58 Å) bonds per nm², for the two new faces together.", "The slab's two sides differ, so its energy and stress are their means, and any pair of numbers is in the order of the terminations.", "In the slab, the orbitals that have a U started from the crystal's own filling. The free atoms were slightly shaken. The outer ions' other fillings weren't searched, and one may lie lower.", "The slab is bare and stoichiometric. A learned potential (PET-OMat) chose its cut and starting positions, from which r²SCAN+U relaxed it, with its middle held.", "The remaining notes are on the crystal's structure and ground state.", "r²SCAN+U can choose the wrong magnetic order, or give one to a crystal that really has none.", "A U can give moments to a compound with one d electron that really has none, as it does the metal SrVO₃, and VO₂, whose ions really pair.", "With a U, an order of the d orbitals can distort a crystal far more than it really does."], "caution": "Some of these results are doubtful; see the notes after them.", "values": {"mean_surface_energy_J_per_m2": null, "ionisation_energy_eV": null, "electron_affinity_eV": null}, "structure": {"cell": {"a": 10.42, "b": 5.98, "c": 6.841, "beta": 119.35}, "sites": [["Sr", "2a", 0, 0, 0], ["Ti", "2c", 0, 0, 0.5], ["Ti", "2d", 0, 0.5, 0.5], ["Ti", "4f", 0.25, 0.25, 0.5], ["O", "4i", 0.2201, 0, 0.6626], ["O", "4i", 0.2681, 0, 0.3236], ["O", "8j", 0.0346, 0.2509, 0.3248]], "relaxed_in": "r²SCAN+U (U = 1.4 eV on Ti)", "starting_structure": "a calculated one from the Alexandria database", "slab": {"atoms": 78, "thickness_A": 15.0, "surface_cell": {"a": 6.84, "b": 11.01, "gamma": 80.9}}}, "ground_state": {"method": "r²SCAN+U", "program": "dft", "energy_above_hull_meV_per_atom": 89, "magnetic_order": "antiferromagnetic", "kind_of_order_is_decided_in_this_method": false}, "notes_on_the_results": {"notes": ["Those differ slightly, which adds to the error of any difference between the runs, and can by itself fail a check.", "The slab, or the cell that it's set against, may not have kept the crystal's state of spins and orbitals. So its figures are unreliable, and none is given as a value.", "The remaining notes are on the crystal's structure and ground state.", "The crystal's relaxation began in space group R-3m with 13 atoms in the primitive cell, and didn't keep that symmetry.", "The magnetic order is undecided, since the states that were compared may fill their orbitals differently.", "Against the structure on which the magnetic orders were first compared, the lowest one's relaxation strains the crystal by up to 1.6% and shifts atoms by up to 0.10 Å."], "on_the_method": {"known_error": "None applies, since it gives no value."}}, "run_times": {"this_property": ["The learned potential PET-OMat, first guess at the structure, which DFT may not use (26 atoms): 11 s on 4 vCPUs (AMD EPYC).", "The learned potential PET-OMat, screening and relaxations of candidate slabs, 4 runs: from 72 s (at most 96 atoms, 1 face) to 4.8 min (at most 200 atoms, 5 faces) on 16 vCPUs (AMD EPYC), summing to 12 min.", "r²SCAN+U single point, 12 runs (spin-polarised): from 32 s (52 atoms, 6 k-points, cell with vacuum) to 27 min (78 atoms, 15 k-points, cell with vacuum) on 16 vCPUs, summing to 58 min.", "r²SCAN+U single point (130 atoms, 40 k-points, spin-polarised, cell with vacuum): 36 min on 32 vCPUs (Intel Xeon).", "r²SCAN+U single point, with its SCF unconverged, 3 runs (spin-polarised, cell with vacuum): from 82 min (78 atoms, 60 k-points) to 2.1 h (130 atoms, 15 k-points) on 32 vCPUs, summing to 5.0 h.", "r²SCAN+U single point, out of memory, 2 runs (spin-polarised, cell with vacuum): 20 s (130 atoms, 15 k-points) and 24 s (78 atoms, 60 k-points) on 32 vCPUs (Intel Xeon).", "r²SCAN+U relaxation in a fixed cell, 7 runs (spin-polarised): from 1.8 min (26 atoms, 105 k-points, 9 steps) to 34 min (78 atoms, 8 k-points, cell with vacuum, 16 steps) on 16 vCPUs, summing to 88 min.", "r²SCAN+U single point with band energies, 3 runs (spin-polarised): from 42 s (26 atoms, 75 k-points, bands at 1 k-point) to 15 min (78 atoms, 25 k-points, bands at 29 k-points, cell with vacuum) on 16 vCPUs (Intel Xeon), summing to 21 min.", "r²SCAN+U single point with band energies (26 atoms, 18 k-points, bands at 1 k-point, spin-polarised): 42 s on 4 vCPUs (Intel Xeon).", "HSE06 single point with band energies (26 atoms, 18 k-points, bands at 6 k-points, spin-polarised): 2.3 min on 16 vCPUs (Intel Xeon).", "HSE06 single point (52 atoms, 6 k-points, spin-polarised, cell with vacuum): 1.9 h on 16 vCPUs (AMD EPYC).", "r²SCAN+U single point (130 atoms, 15 k-points, spin-polarised, cell with vacuum): 2.9 h on 32 vCPUs (Intel Xeon).", "r²SCAN+U relaxation in a fixed cell (52 atoms, 16 k-points, spin-polarised, cell with vacuum, 11 steps): 1.9 h on 16 vCPUs (Intel Xeon).", "Together these used 382 vCPU-hours.", "These runs were for 4 cuts of its faces together."]}}